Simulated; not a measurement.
{"formula": "YbHgSn", "space_group": "P6_3mc", "property": "orbital make-up of the electronic states", "method": {"name": "r²SCAN, with Löwdin's projections of the states", "program": "our DFT code", "known_error": "In our tests on 61 crystals, our DFT code and VASP agreed within 0.05 eV on a centre and 1 point on a share nine times in ten, but another choice of orbitals often changes a share by 10 to 60% of itself, and typically moves a centre by 0.1 eV, or by 0.3 for an early metal's d and 0.7 for a metal's p."}, "notes": ["Our DFT code projects the states on free atoms' orbitals, made orthogonal by Löwdin's method, and our own script averages over energy, so counts and shares are approximate.", "A shell's centre is the mean energy of the middle 80% of its filled states, over all its element's atoms, and its marks are the means around their 10% and 90% points. Its count includes its share of the bonds, so a formally empty shell has one too.", "Energies are from the Fermi level, and states are counted down to −12 eV, or −17 for Yb 5d, Hg 5d, Sn 5s and Sn 5p. A shell may have gaps between its marks, so its centre is a mean and needn't be a level. Weight in a distant band can pull a mark far out, and the centre too.", "Densities of states are of both spins, and are converged to about 5%, except beside narrow peaks and in dips. Those at the Fermi level are averaged over about 0.1 eV, so beside a steep edge they take in its tail.", "The rest of the states lies in shells that aren't named, such as most elements' outer s, or in no orbital, as between the atoms. Most metals' empty p shells aren't projected on, so their neighbours' counts and shares take in part of that weight.", "The d shell of Yb is wide enough to take in part of the neighbours' states, so its weight in the filled states and at the Fermi level can be too high.", "These states are calculated without spin–orbit coupling, which would split Hg 5d, Sn 5p and Yb 4f.", "The remaining notes are on the crystal's structure and ground state.", "r²SCAN binds trivalent Yb too weakly, by about 0.6 eV for each Yb atom beyond its usual error, and divalent YbCl₂ by 0.4, in our tests against measurement. It also puts Yb's filled 4f levels too high, which narrows the gap of a compound of divalent Yb or closes it."], "caution": "The crystal's structure or ground state is in some doubt; see the notes after the results.", "values": {"filled_shells": {"Yb 5d": {"electrons_per_atom": 2.0, "centre_eV": -3.99, "lower_mark_eV": -9.0, "upper_mark_eV": -0.9}, "Yb 4f": {"electrons_per_atom": 13.8, "centre_eV": -0.4, "lower_mark_eV": -0.5, "upper_mark_eV": -0.3}, "Hg 5d": {"electrons_per_atom": 9.8, "centre_eV": -8.32, "lower_mark_eV": -8.8, "upper_mark_eV": -7.8}, "Sn 5s": {"electrons_per_atom": 1.4, "centre_eV": -8.0, "lower_mark_eV": -9.8, "upper_mark_eV": -4.1}, "Sn 5p": {"electrons_per_atom": 3.2, "centre_eV": -2.87, "lower_mark_eV": -6.9, "upper_mark_eV": -1.2}}, "states_at_the_fermi_level_per_eV_per_atom": 0.23, "mean_states_per_eV_per_atom_in_ranges_from_the_fermi_level": {"−1.5 to 0 eV": 3.28, "−0.3 to 0 eV": 0.52, "0 to 0.3 eV": 0.24, "0 to 1.5 eV": 0.49}, "shares_at_the_fermi_level_percent": {"Yb 4f": 31, "Yb 5d": 28, "Sn 5p": 21, "Hg 5d": 2, "Sn 5s": 2, "the rest": 16}, "states_at_the_fermi_level_per_eV_per_atom_of_its_element": {"Yb 5d": 0.19, "Yb 4f": 0.21, "Hg 5d": 0.016, "Sn 5s": 0.014, "Sn 5p": 0.14}}, "structure": {"cell": {"a": 4.826, "c": 7.649}, "sites": [["Yb", "2a", 0, 0, 0], ["Hg", "2b", "1/3", "2/3", 0.1843], ["Sn", "2b", "1/3", "2/3", 0.7825]], "relaxed_in": "r²SCAN", "starting_structure": "a calculated one from the Materials Project"}, "ground_state": {"method": "r²SCAN", "program": "our DFT code", "energy_above_hull_meV_per_atom": 0, "magnetic_order": "none"}, "notes_on_the_results": {"notes": ["Within 1.5 eV of the Fermi level the density of states, per eV and atom and averaged over about 0.1 eV, is highest (22.56) at −0.40 eV. It stays above half of that from −0.47 to −0.33 eV. Within 1.5 eV of the Fermi level it is lowest (0.17) at −0.75 eV.", "The remaining notes are on the crystal's structure and ground state.", "Learned potentials relaxed some other structures of this formula and put them higher, and DFT didn't calculate them, so one may still be lower.", "Spin–orbit coupling takes the ground state's density of states at the Fermi level from 0.23 to 0.44 per eV per atom."]}, "run_times": {"this_property": ["Our DFT code, r²SCAN single point with density of states (6 atoms, 405 k-points, 2,304-point k-mesh for the density of states): 71 s on 4 vCPUs (AMD EPYC)."]}}